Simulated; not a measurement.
{"formula": "C10H10Cl2CoN2O2", "space_group": "C2/c", "property": "Bader charges", "method": {"name": "r²SCAN+rVV10, with Bader's analysis of the density", "program": "our DFT code", "known_error": "In our tests on over 100 crystals, our DFT code's and VASP's mean charges of an element differed by 0.01 e in the median, and by about 0.3 e at most, in perchlorates, where our DFT code's match a calculation with all the electrons."}, "notes": ["Sites are numbered by element in the order of the structure's list, and are given only where an element's atoms differ by 0.05 e or more.", "A Bader charge is not an oxidation state: in a salt it's usually smaller, and in an alloy it also counts how the atoms share the space.", "Our own script averages the atoms' charges, and gives any maximum of the density on a bond between two like atoms of a non-metal or metalloid to those atoms.", "The remaining notes are on the crystal's structure and ground state.", "Without a U, the gap in r²SCAN+rVV10 of a compound with moments on an open d shell can be several times too narrow.", "r²SCAN+rVV10 can choose the wrong magnetic order, or give one to a crystal that really has none."], "caution": "The crystal's structure or ground state is in some doubt; see the notes after the results.", "structure": {"cell": {"a": 12.905, "b": 11.083, "c": 8.557, "beta": 108.27}, "sites": [["N", "8f", 0.1726, 0.2165, 0.2425], ["H", "8f", 0.0823, 0.3738, 0.5053], ["H", "8f", 0.1002, -0.0122, 0.4382], ["H", "8f", 0.1559, 0.4002, 0.2727], ["H", "8f", 0.1829, 0.0316, 0.218], ["H", "8f", 0.204, 0.2311, 0.1487], ["Co", "4e", 0, 0.7307, 0.25], ["C", "8f", 0.0875, 0.1769, 0.4976], ["C", "8f", 0.1036, 0.2954, 0.4459], ["C", "8f", 0.1159, 0.0798, 0.4101], ["C", "8f", 0.1449, 0.3118, 0.3188], ["C", "8f", 0.159, 0.1022, 0.2867], ["O", "8f", 0.0494, 0.155, 0.6168], ["Cl", "8f", 0.1401, 0.3795, 0.9118]], "relaxed_in": "r²SCAN+rVV10", "starting_structure": "a measured one from the Crystallography Open Database"}, "values": {"mean_charges_e": {"N": -1.37, "H": 0.19, "Co": 1.27, "C": 0.35, "O": -1.24, "Cl": -0.71}, "charges_of_unlike_sites_e": {"H1": 0.1, "H2": 0.11, "H3": 0.13, "H4": 0.12, "H5": 0.49, "C1": 0.8, "C2": 0.0, "C3": 0.01, "C4": 0.46, "C5": 0.46}, "mean_basin_volumes_Å3": {"N": 12.8, "H": 5.5, "Co": 12.1, "C": 9.5, "O": 16.1, "Cl": 34.2}}, "ground_state": {"method": "r²SCAN+rVV10", "program": "our DFT code", "energy_above_hull_meV_per_atom": 202, "magnetic_order": "ferromagnetic", "kind_of_order_is_decided_in_this_method": false}, "notes_on_the_results": {"notes": ["The remaining notes are on the crystal's structure and ground state.", "Its volume ends 6% smaller than in the measured structure from which it began. The calculation leaves out thermal and zero-point expansion.", "The magnetic order is undecided, since the lowest states are too close to rank with confidence."]}, "run_times": {"this_property": ["Our DFT code, r²SCAN+rVV10 single point with Bader charges (54 atoms, 75 k-points, spin-polarised): 56 s on 16 vCPUs (AMD EPYC)."]}}